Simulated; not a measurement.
{"formula": "Ce2Te4O11Cl2", "space_group": "P-1", "property": "refractive index and optical absorption", "method": {"name": "r²SCAN by independent particles, moved to HSE06's gap, without excitons, local fields, phonons or spin–orbit coupling", "program": "dft", "known_error": "In our tests on 54 crystals with direct gaps over 1.2 eV, it missed the refractive index measured below the gap by 3% on average, while Abbe numbers were about a quarter too high, and absorption near the edge was often only half the measured."}, "notes": ["The onsets share the error of HSE06's gap. In our three tests on gaps that end in an empty f level, HSE06 without spin–orbit coupling lay 0 to 1.1 eV above the measured optical gap.", "Coordinates of k are in the reciprocal axes of the conventional cell.", "The remaining notes are on the crystal's structure and ground state.", "The gap in r²SCAN is typically 20 to 30% too narrow, by our tests.", "With spin–orbit coupling a gap in r²SCAN is usually too narrow, so it needn't be nearer the real one than the gap without."], "caution": "Some of these results are doubtful; see the notes after them.", "values": {"refractive_index_at_long_wavelengths": 2.06, "electronic_permittivity": 4.25, "refractive_index_at_589_nm": 2.17, "refractive_index_at_589_nm_by_polarisation": {"at 27° from b": 2.06, "at 39° from a": 2.17, "at 56° from a": 2.28}, "birefringence_at_long_wavelengths": 0.178, "birefringence_at_589_nm": 0.221, "abbe_number": 11, "onset_of_direct_absorption_at_1_per_μm_eV": 3.03, "onset_above_band_gap_eV": 0.23, "onset_of_direct_absorption_at_10_per_μm_eV": 3.25, "direct_absorption_at_589_nm_per_μm": 0, "efficiency_of_an_ideal_solar_cell_0.5_μm_thick_by_direct_absorption_percent": 4.2}, "structure": {"cell": {"a": 8.168, "b": 9.762, "c": 10.615, "alpha": 109.41, "beta": 108.99, "gamma": 98.22}, "sites": [["Ce", "2i", 0.1185, 0.3898, 0.3815], ["Ce", "2i", 0.3791, 0.1179, 0.1132], ["Te", "2i", 0.0364, 0.7392, 0.0475], ["Te", "2i", 0.2453, 0.9841, 0.6935], ["Te", "2i", 0.3005, 0.4648, 0.7605], ["Te", "2i", 0.4922, 0.234, 0.5021], ["Cl", "2i", 0.1343, 0.9019, 0.3922], ["Cl", "2i", 0.3935, 0.6192, 0.1222], ["O", "2i", 0.0087, 0.3532, 0.1507], ["O", "2i", 0.0653, 0.8193, 0.653], ["O", "2i", 0.1018, 0.4908, 0.6192], ["O", "2i", 0.1562, 0.175, 0.9742], ["O", "2i", 0.2113, 0.9121, 0.0911], ["O", "2i", 0.3255, 0.2418, 0.3322], ["O", "2i", 0.3265, 0.5932, 0.4395], ["O", "2i", 0.3392, 0.3633, 0.5879], ["O", "2i", 0.3819, 0.0036, 0.8874], ["O", "2i", 0.4216, 0.884, 0.6562], ["O", "2i", 0.4437, 0.6574, 0.8214]], "relaxed_in": "r²SCAN", "starting_structure": "a measured one from the Crystallography Open Database"}, "ground_state": {"method": "r²SCAN", "program": "dft", "energy_above_hull_meV_per_atom": 0, "magnetic_order": "none"}, "notes_on_the_results": {"notes": ["Every transition is moved up by 1.22 eV, which makes the least direct gap 2.82 eV, as in HSE06. That is also its band gap, to within 0.02 eV.", "The transition across r²SCAN's least direct gap, at the zone-boundary point k = (0.5, 0, −0.5), is forbidden or nearly so: its Kane energy 2|p|²/m is under 0.01 eV. The first transition at that point whose mean Kane energy is 1 eV or more lies 2.64 eV higher.", "Some polarisation reaches 1 per μm at 2.98 eV, and at 3.17 eV all of them do, a spread of 0.19 eV. The first polarisation lies at 44° from c and the last at 35° from b, 89° apart.", "Up to 10 eV, the mean ε₂, smoothed by 0.1 eV, has peaks of 2.7 at 4.0 eV and 4.5 at 6.9 eV.", "Sunlight (AM1.5G) offers 3.1 mA/cm² above the band gap of 2.80 eV, of which a film 500 nm thick on a mirror, with no reflection at its front, absorbs 1.8. With only the radiative loss of a perfect absorber with that gap, a film's efficiency would be 4.2%.", "Local fields would lower the index and the absorption most for light polarised perpendicular to its layers. In our tests on four layered semiconductors, that index less the one within the layers was 0.2 to 0.6 too high, so a large birefringence may be half the real one, and a small one many times too small or of the wrong sign. If p, d or f levels of Te form a band edge, spin–orbit coupling mixes them, which can brighten a weak or forbidden transition, though not one that parity forbids, and can shrink the spread between polarisations. r²SCAN misplaces the f levels of Ce, so the transitions from or to them are unreliable.", "Spin–orbit coupling, which is left out, narrows the least direct gap by 0.14 eV, and may move the onsets by as much. The Abbe number would be lower, with the edge so near to blue light.", "The remaining notes are on the crystal's structure and ground state.", "The ground state's band edges weren't searched for again with spin–orbit coupling, so its gap with that may be too wide."]}, "run_times": {"this_property": ["HSE06 single point with band energies (38 atoms, 12 k-points, bands at 4 k-points): 6.8 min on 32 vCPUs (Intel Xeon).", "r²SCAN single point with independent-particle optics (38 atoms, 36 k-points, 357 bands, k·p interpolation between the k-points): 2.1 min on 16 vCPUs (Intel Xeon).", "r²SCAN single point with independent-particle optics (38 atoms, 36 k-points, 1 k-point for the optics, 107 empty bands): 86 s on 16 vCPUs (Intel Xeon).", "Together these used 4.6 vCPU-hours."]}}